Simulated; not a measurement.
{"title": "Sn dissolved in TiSi₂", "series": ["Guests in TiSi₂, between the sites", "Guests in TiSi₂, on the Si site", "Guests in TiSi₂, on the Ti site", "Sn in silicides, between the sites", "Sn in silicides, on a metal's site", "Sn in silicides, on a non-metal's site"], "method": "Plane-wave PAW DFT in our DFT code, in a neutral periodic cell of the ideal crystal, of fixed size, at 0 K, with no zero-point energy or spin–orbit coupling. The learned potential PET-OMat-S 1.0 proposed starting structures, and gives none of the values. r²SCAN relaxed them with quicker settings: a 2×2×2 k-mesh, a smearing of 0.2 eV, coarser grids, larger cores for a host's late metals, and plane waves that fade out around 390 eV. r²SCAN's energies are single points at those structures, on a 6×6×5 mesh (interpolated from a coarser one) with that cutoff at 390 eV and a search for lower electronic and magnetic states, and are extrapolated from a smearing of 0.1 eV to none. PBEsol, RPBE and optB86b-vdW gave single points on the coarse mesh, with spin only where r²SCAN has moments and with those structures stretched to each one's own lattice, and take r²SCAN's correction for the mesh.", "definitions": "A solution energy is that of putting one guest atom in the crystal, and is positive where that costs energy. The guest comes from white (β) Sn. A removed host atom goes to a reservoir at either of two limits. Each is where the host meets that pure element (hexagonal close-packed Ti; diamond-cubic Si) or, if that comes first, where the other element's vacancies cost nothing. Each method has its own limits, which are named as in r²SCAN. These are outer bounds, which ignore antisites, the host's other compounds and any that the guest would form. A relaxation volume is by how much the defect would swell the crystal at a fixed shape (which the bulk modulus also assumes), from the cell's pressure. The strain energy is roughly what that swelling would take off the solution energy, and hasn't been taken off. A route's highest saddle includes the making of any vacancy, and so is its activation energy in equilibrium, along its easiest direction. Routes and sites that aren't listed aren't compared, and may be lower.", "known_errors": "These solution energies haven't been checked against measurements. Interstitials' barriers in compounds haven't been checked against measurements. In compounds, activation energies were on average 51% off the measured ones, and 9 of 10 were too high. That misses our mark for the values. In tests, a final mesh 1.6 times as dense moved 9 solution energies by 0.03 eV on average (0.9% of their size, and 0.06 eV at most). Cells of twice the size moved 15 solution energies by 0.05 eV on average (1.4% of their size, and 0.19 eV at most). VASP in our DFT code's place moved 9 solution energies by 0.01 eV on average (0.3% of their size, and 0.03 eV at most).", "host": {"name": "TiSi₂", "structure": "the C54 phase", "space_group": "Fddd (70)", "r²SCAN lattice constants, Å": [4.779, 8.227, 8.523], "r²SCAN bulk modulus, GPa": 151, "supercell": "96 sites, at least 11.85 Å from their images", "formation energy, eV per atom": {"r²SCAN": -0.53, "PBEsol": -0.67, "RPBE": -0.52, "optB86b-vdW": -0.55}, "r²SCAN mean Bader charges, e": {"Ti": 1.25, "Si": -0.62}, "r²SCAN chemical potentials, in eV from the pure elements'": {"Ti-rich": {"Ti": 0.0, "Si": -0.79}, "Si-rich": {"Ti": -1.59, "Si": 0.0}}}, "sites": {"on the Ti site": {"solution energy, eV": {"against pure Ti": {"r²SCAN": 4.85, "PBEsol": 4.62, "RPBE": 4.54, "optB86b-vdW": 4.59}, "Ti-rich": {"r²SCAN": 4.85, "PBEsol": 4.62, "RPBE": 4.54, "optB86b-vdW": 4.59}, "Si-rich": {"r²SCAN": 3.26, "PBEsol": 2.61, "RPBE": 2.99, "optB86b-vdW": 2.94}}, "agreement": "r²SCAN, PBEsol, RPBE and optB86b-vdW put its value against pure Ti from 4.54 to 4.85 eV, a spread of 6% of r²SCAN's value.", "in r²SCAN": {"guest's nearest atoms' distances, Å": {"Si": [2.74, 2.74, 2.74, 2.74, 2.96, 2.96, 2.96, 2.96, 3.01, 3.01], "Ti": [3.18, 3.18, 3.18, 3.18]}, "guest's Bader charge, e": 0.22, "guest's Bader volume, Å³": 18.8, "guest's moment, μB": 0.0, "relaxation volume, Å³": 11.5, "those distances in the perfect crystal, Å": {"Si": [2.55, 2.55, 2.55, 2.55, 2.74, 2.74, 2.74, 2.74, 2.78, 2.78], "Ti": [3.19, 3.19, 3.19, 3.19]}, "guest's distance from the site, Å": 0.0, "largest move of a host atom, Å": 0.24, "strain energy of the fixed cell, eV": 0.05, "atoms around the guest (x y z from it, Å)": "Si 1.27 0.87 -2.27; Si -1.27 -0.87 -2.27; Si -1.27 0.87 2.27; Si 1.27 -0.87 2.27; Si 2.57 -1.47 -0.07; Si -2.57 1.47 -0.07; Si 2.57 1.47 0.07; Si -2.57 -1.47 0.07; Si 0.00 3.01 0.00; Si 0.00 -3.01 0.00; Ti -1.17 2.05 -2.12; Ti 1.17 -2.06 -2.12; Ti 1.17 2.06 2.12; Ti -1.17 -2.06 2.12"}}, "on the Si site": {"solution energy, eV": {"against pure Si": {"r²SCAN": 1.3, "PBEsol": 1.43, "RPBE": 1.35, "optB86b-vdW": 1.3}, "Ti-rich": {"r²SCAN": 0.5, "PBEsol": 0.42, "RPBE": 0.58, "optB86b-vdW": 0.47}, "Si-rich": {"r²SCAN": 1.3, "PBEsol": 1.43, "RPBE": 1.35, "optB86b-vdW": 1.3}}, "agreement": "r²SCAN, PBEsol, RPBE and optB86b-vdW put its value against pure Si from 1.30 to 1.43 eV, a spread of 10% of r²SCAN's value.", "in r²SCAN": {"guest's nearest atoms' distances, Å": {"Ti": [2.64, 2.64, 2.8, 2.8, 2.84], "Si": [2.66, 2.67, 2.8, 2.85, 2.85, 3.18, 3.18, 3.19, 3.19]}, "guest's Bader charge, e": -0.29, "guest's Bader volume, Å³": 18.6, "guest's moment, μB": 0.0, "relaxation volume, Å³": 10.5, "those distances in the perfect crystal, Å": {"Si": [2.52, 2.52, 2.67, 2.79, 2.79, 3.19, 3.19, 3.19, 3.19], "Ti": [2.55, 2.55, 2.74, 2.74, 2.78]}, "guest's distance from the site, Å": 0.01, "largest move of a host atom, Å": 0.15, "strain energy of the fixed cell, eV": 0.04, "atoms around the guest (x y z from it, Å)": "Ti 1.24 -0.74 2.21; Ti -1.24 -0.74 -2.21; Si -1.29 0.69 2.23; Si 1.29 0.68 -2.23; Ti -2.43 1.38 0.01; Ti 2.43 1.38 -0.01; Si 0.00 2.80 0.00; Ti 0.00 -2.84 0.00; Si -2.44 -1.47 -0.02; Si 2.44 -1.47 0.02; Si -1.19 -2.05 2.12; Si 1.19 -2.05 -2.12; Si -1.19 2.06 -2.13; Si 1.20 2.06 2.13"}}, "added, as an interstitial": {"solution energy, eV": {"r²SCAN": 3.55, "PBEsol": 3.68, "RPBE": 3.6, "optB86b-vdW": 3.54}, "agreement": "r²SCAN, PBEsol, RPBE and optB86b-vdW put it from 3.54 to 3.68 eV, a spread of 4% of r²SCAN's value.", "in r²SCAN": {"form": "The guest is on a site of Si, 0.09 Å from its centre. Empty or shared site: Si (3.1 Å from the guest). An atom of Si (3.5 Å from the guest) lies off the sites, 2.24 Å from an atom of Si. An atom of Si (3.6 Å from the guest) lies off the sites, 2.25 Å from an atom of Si.", "guest's nearest atoms' distances, Å": {"Ti": [2.65, 2.66, 2.82, 2.82, 2.84], "Si": [2.65, 2.7, 2.83, 2.86, 2.87, 3.18, 3.21, 3.25]}, "guest's Bader charge, e": -0.29, "guest's Bader volume, Å³": 19.2, "guest's moment, μB": 0.0, "relaxation volume, Å³": 28.1, "atoms around the guest (x y z from it, Å)": "Ti 1.35 0.65 2.18; Si -1.27 -0.78 2.19; Ti -1.18 0.67 -2.29; Si 1.30 -0.72 -2.25; Ti -2.40 -1.48 -0.03; Ti 0.06 2.82 0.00; Si 0.04 -2.83 -0.05; Ti 2.46 -1.42 -0.06; Si 2.49 1.41 -0.02; Si -2.66 1.04 -0.33; Si 1.22 2.00 -2.16; Si 1.22 -2.12 2.07; Si -1.15 -2.12 -2.17", "strain energy of the fixed cell, eV": 0.28}}}, "compared": {"Ti-rich": {"lowest of these sites": {"r²SCAN": "Si site", "PBEsol": "Si site", "RPBE": "Si site", "optB86b-vdW": "Si site"}, "each route's highest saddle over the guest on its lowest site, eV": {"as an interstitial": {"r²SCAN": 4.79, "PBEsol": 4.98, "RPBE": 4.58, "optB86b-vdW": 4.68}, "by Si vacancies": {"r²SCAN": 2.11, "PBEsol": 2.46, "RPBE": 2.03, "optB86b-vdW": 2.13}}, "lowest of these routes": {"r²SCAN": "by Si vacancies", "PBEsol": "by Si vacancies", "RPBE": "by Si vacancies", "optB86b-vdW": "by Si vacancies"}}, "Si-rich": {"lowest of these sites": {"r²SCAN": "Si site", "PBEsol": "Si site", "RPBE": "Si site", "optB86b-vdW": "Si site"}, "each route's highest saddle over the guest on its lowest site, eV": {"as an interstitial": {"r²SCAN": 3.99, "PBEsol": 3.98, "RPBE": 3.81, "optB86b-vdW": 3.85}, "by Si vacancies": {"r²SCAN": 2.91, "PBEsol": 3.47, "RPBE": 2.8, "optB86b-vdW": 2.96}}, "lowest of these routes": {"r²SCAN": "by Si vacancies", "PBEsol": "by Si vacancies", "RPBE": "by Si vacancies", "optB86b-vdW": "by Si vacancies"}}}, "run_times": ["r²SCAN relaxation of the perfect supercell, in our DFT code (96 atoms): 31 s on 16 vCPUs (AMD EPYC).", "r²SCAN single points at the full cutoff, on the fine mesh with a search for lower electronic states, and on the coarse mesh, in our DFT code, 9 runs (96 to 97 atoms): 275 to 2,126 s each on 16 vCPUs (AMD EPYC, Intel Xeon).", "single points in PBEsol, RPBE, optB86b-vdW, in our DFT code, 4 runs (96 to 97 atoms): 50 to 285 s each on 8 vCPUs (AMD EPYC, Intel Xeon).", "relaxations of a reference crystal or molecule in each functional, in our DFT code, 8 runs (2 to 8 atoms): 5 to 85 s each on 8 vCPUs (AMD EPYC).", "a search for single sites' forms with the learned potential PET-OMat-S 1.0, which only proposes structures, 2 runs (96 atoms): 54 to 56 s each on 4 vCPUs (AMD EPYC).", "r²SCAN relaxations of one site, in our DFT code, 2 runs (96 atoms): 49 to 56 s each on 8 vCPUs (AMD EPYC).", "a search for forms and paths with the learned potential PET-OMat-S 1.0, which only proposes structures, 2 runs (97 atoms): 2,012 to 2,777 s each on 8 vCPUs (AMD EPYC).", "a stretch of the search for the lowest path, which is many r²SCAN relaxations and elastic bands, in our DFT code, 3 runs (97 atoms): 1,722 to 3,193 s each on 16 vCPUs (AMD EPYC)."]}